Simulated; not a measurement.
{"formula": "Ni(BF4)F", "space_group": "C2/c", "property": "band gap", "method": {"name": "HSE06, without phonons or spin–orbit coupling", "program": "dft", "known_error": "In our tests on 44 magnetic insulators of 3d metals, HSE06 missed the measured gap, mostly an edge of absorption, by 0.7 eV on average, and was usually too wide."}, "notes": ["Excitations within a partly filled d shell can absorb light far below this gap.", "Coordinates of k are in the reciprocal axes of the conventional cell.", "The remaining notes are on the crystal's structure and ground state.", "r²SCAN+U can choose the wrong magnetic order, or give one to a crystal that really has none."], "values": {"band_gap_eV": 5.81, "gap_type": "direct", "valence_top_at": "zone-boundary point k = (0, 1, 0)", "conduction_bottom_at": "zone-boundary point k = (0, 1, 0)", "least_direct_gap_eV": 5.81, "sizes_of_the_largest_moments_within_atomic_spheres_μB": {"Ni": 1.75}}, "structure": {"cell": {"a": 7.348, "b": 7.046, "c": 7.194, "beta": 119.56}, "sites": [["Ni", "4a", 0, 0, 0], ["B", "4e", 0, 0.3945, 0.25], ["F", "4e", 0, 0.9109, 0.25], ["F", "8f", 0.0101, 0.2806, 0.4151], ["F", "8f", 0.177, 0.4895, 0.8315]], "relaxed_in": "r²SCAN+U (U = 2.4 eV on Ni)", "starting_structure": "a calculated one from the Alexandria database"}, "ground_state": {"method": "r²SCAN+U", "program": "dft", "energy_above_hull_meV_per_atom": 0, "band_gap_eV": 4.55, "magnetic_order": "antiferromagnetic"}, "notes_on_the_results": {"notes": ["The valence bands are as high at Γ, to within 0.01 eV."]}, "run_times": {"this_property": ["HSE06 single point with band energies (14 atoms, 32 k-points, bands at 2 k-points, spin-polarised): 22 s on 16 vCPUs (AMD EPYC)."]}}